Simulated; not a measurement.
{"formula": "Ti3CrB4", "space_group": "Pmmm", "property": "magnetic ground state among collinear orders", "method": {"name": "r²SCAN", "program": "dft", "known_error": "On metals of V to Ni other than oxides and halides in our tests, it told rightly whether a magnet has a net moment or is an antiferromagnet in 82 of 96, made strong magnets' net moments 14% too large on average, and gave moments to 13 of 22 that have no magnetic order. Its competing phases and elements may have used any of our builds. Put on one zero, their energies agreed within 0.13 meV per atom in nine of ten, but about one magnetic run in fifty ended in another state."}, "notes": ["The moments are spins alone, and a site's is that within a sphere whose radius is about 0.4 of its atom's shortest bond.", "A label such as Ti2 counts that element's sites, in the structure's order.", "Moments that are too large can reverse the polarisation's sign, as they do in iron.", "r²SCAN puts the magnetic metals Cr, Fe and Co too low in energy beside many of their compounds, so one that has been made can seem unstable, most of all where that element is among its competing phases.", "In our tests r²SCAN made most magnetic metals' net moments too large, a few by over half. A weak moment can be several times too large, and even a large one may not be real."], "caution": "Some of these results are doubtful; see the notes after them.", "structure": {"cell": {"a": 3.028, "b": 3.202, "c": 8.275}, "sites": [["Ti", "1a", 0, 0, 0], ["Ti", "2s", 0.5, 0, 0.3137], ["Cr", "1g", 0, 0.5, 0.5], ["B", "2r", 0, 0.5, 0.2162], ["B", "2t", 0.5, 0.5, 0.1064]], "relaxed_in": "r²SCAN", "starting_structure": "a calculated one, made by putting other elements into a structure from the Materials Project or the Crystallography Open Database and relaxing it with the learned potential PET-OMat"}, "values": {"magnetic_order": "ferromagnetic", "kind_of_order_is_decided_in_this_method": false, "net_moment_μB_per_formula_unit": 1.27, "magnetisation_T": 0.18, "site_moments_μB": {"Ti2": -0.21, "Cr": 1.69}, "spin_polarisation_at_fermi_level_percent": -47, "list_of_orders": [{"order": "parallel spins", "energy_meV_per_magnetic_atom": 0}, {"order": "spins opposed in none of the Cr–Cr pairs at 3.03 Å, all at 3.20 Å and none at 8.28 Å", "energy_meV_per_magnetic_atom": 7.5}, {"order": "spins opposed in none of the Cr–Cr pairs at 3.03 Å, half at 3.20 Å and none at 8.28 Å", "energy_meV_per_magnetic_atom": 9.3}, {"order": "spins opposed in none of the Cr–Cr pairs at 3.03 Å, all at 3.20 Å and half at 8.28 Å", "energy_meV_per_magnetic_atom": 9.7}, {"order": "spins opposed in all of the Cr–Cr pairs at 3.03 Å, all at 3.20 Å and all at 8.28 Å", "energy_meV_per_magnetic_atom": 76}]}, "ground_state": {"method": "r²SCAN", "program": "dft", "energy_above_hull_meV_per_atom": 42}, "notes_on_the_results": {"notes": ["By their coarse meshes of k-points, the list's energies can be several meV off.", "The polarisation is averaged over about 0.1 eV, and is negative since it favours the minority spin.", "The magnetic order is undecided, since the lowest states are too close to rank with confidence. One of them has opposed spins and no net moment, and the values are for another.", "This is the lowest state found from 16 collinear starts. The list's distances and energies, per Cr, are from rougher runs with fewer k-points, on the structure relaxed from parallel spins. With the two compared states relaxed and with the full k-points, the best other state lies 2.0 meV per Cr higher. The list leaves out further states, from +11.5 up."]}}